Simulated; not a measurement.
{"formula": "Mn4Pd5Cu", "space_group": "Pmmm", "property": "plasma frequency and Fermi velocity", "method": {"name": "r²SCAN", "program": "The DFT code and BoltzTraP2 26.3.1", "known_error": "In our tests on 28 metals, its plasma frequencies missed the measured ones by 13% in the median and were mostly too high, most of all in the magnets Fe and FeSn, at 1.7 and 2.6 times the measured."}, "notes": ["BoltzTraP2 interpolated the bands from 135 irreducible k-points. The sums over the Fermi surface are at 300 K, without spin–orbit coupling. The plasma frequency is Drude's, unscreened. All electrons are taken to have one mean free path λ, which isn't calculated. Correlations that make electrons heavier are left out.", "These are the figures of the magnetic order that is given, and can change much with that order.", "The remaining notes are on the crystal's structure and ground state.", "r²SCAN can give a metal moments that are too large, or that the real one lacks, and can choose the wrong order.", "r²SCAN's large moments on Mn made several metals' volumes over 5% too large in our tests."], "caution": "The crystal's structure or ground state is in some doubt; see the notes after the results.", "values": {"plasma_frequency_eV": 3.2, "rms_fermi_velocity_1e5_m_per_s": 5.8, "resistivity_times_mean_free_path_1e-16_ohm_m2": 30.3, "lowest_plasma_frequency_eV": 2.9, "highest_plasma_frequency_eV": 3.56, "resistivity_times_mean_free_path_along_best_axis_1e-16_ohm_m2": 26.4, "resistivity_times_mean_free_path_along_worst_axis_1e-16_ohm_m2": 41.3}, "structure": {"cell": {"a": 2.848, "b": 3.577, "c": 14.172}, "sites": [["Mn", "2q", 0, 0, 0.102], ["Mn", "2q", 0, 0, 0.307], ["Pd", "1f", 0.5, 0.5, 0], ["Pd", "2t", 0.5, 0.5, 0.2019], ["Pd", "2t", 0.5, 0.5, 0.403], ["Cu", "1c", 0, 0, 0.5]], "relaxed_in": "r²SCAN", "starting_structure": "a calculated one from the Alexandria database"}, "ground_state": {"method": "r²SCAN", "program": "dft", "energy_above_hull_meV_per_atom": 0, "magnetic_order": "antiferromagnetic"}, "notes_on_the_results": {"notes": ["The plasma frequency is 3.56 eV along a, 3.11 along b and 2.90 along c, with a root mean square of 3.20. On their own k-mesh, these sums have 0.17 states per eV and atom at the Fermi level.", "The resistivity times λ is 26.4 × 10⁻¹⁶ Ω m² along b, 27.0 along a and 41.3 along c, with a harmonic mean of 30.3.", "The remaining notes are on the crystal's structure and ground state.", "The crystal's relaxation began in space group P4/mmm with 10 atoms in the primitive cell, and didn't keep that symmetry.", "Against the structure on which the magnetic orders were first compared, the lowest one's relaxation strains the crystal by up to 12.7%."]}, "run_times": {"this_property": ["r²SCAN single point with band energies, 4 runs (20 atoms, 308 k-points, spin-polarised): from 48 s (bands at 63 k-points) to 85 s (bands at 160 k-points) on 16 vCPUs, summing to 4.5 min.", "BoltzTraP2, band interpolation and Boltzmann transport, 2 runs (20 atoms): 6 s (14 bands, 63 irreducible k-points) and 6 s (16 bands, 135 irreducible k-points) on 4 vCPUs (Intel Xeon).", "Together these used 73 vCPU-minutes."]}}